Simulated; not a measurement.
{"formula": "NbPdTe2", "space_group": "P2_1/c", "property": "Bader charges", "method": {"name": "r²SCAN+rVV10, with Bader's analysis of the density", "program": "our DFT code", "known_error": "In our tests on over 100 crystals, our DFT code's and VASP's mean charges of an element differed by 0.01 e in the median, and by about 0.3 e at most, in perchlorates, where our DFT code's match a calculation with all the electrons."}, "notes": ["Sites are numbered by element in the order of the structure's list, and are given only where an element's atoms differ by 0.05 e or more.", "A Bader charge is not an oxidation state: in a salt it's usually smaller, and in an alloy it also counts how the atoms share the space.", "Our own script averages the atoms' charges, and gives any maximum of the density on a bond between two like atoms of a non-metal or metalloid to those atoms.", "Electrons between the atoms, as in an electride, count as an atom's unless the density has a maximum there.", "The values leave out spin–orbit coupling."], "structure": {"cell": {"a": 8.364, "b": 6.389, "c": 8.36, "beta": 118.51}, "sites": [["Pd", "4e", 0.1292, 0.1443, 0.0591], ["Nb", "4e", 0.0224, 0.5199, 0.8093], ["Te", "4e", 0.2238, 0.7311, 0.1398], ["Te", "4e", 0.326, 0.2406, 0.4071]], "relaxed_in": "r²SCAN+rVV10", "starting_structure": "a calculated one from the Alexandria database"}, "values": {"mean_charges_e": {"Pd": -0.51, "Nb": 1.21, "Te": -0.35}, "charges_of_unlike_sites_e": {"Te1": -0.39, "Te2": -0.31}, "mean_basin_volumes_Å3": {"Pd": 17.8, "Nb": 15.3, "Te": 32.5}}, "ground_state": {"method": "r²SCAN+rVV10", "program": "our DFT code", "energy_above_hull_meV_per_atom": 26, "magnetic_order": "none"}, "run_times": {"this_property": ["Our DFT code, r²SCAN+rVV10 single point with Bader charges (16 atoms, 240 k-points): 35 s on 16 vCPUs (AMD EPYC)."]}}